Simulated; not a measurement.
{"formula": "Mg2PSe", "space_group": "Cmmm", "property": "spin–orbit splittings at the band edges", "method": {"name": "r²SCAN with spin–orbit coupling", "program": "dft", "known_error": "In our tests on 11 semiconductors with no atom heavier than tellurium, r²SCAN's split-off energies were typically 5% under the measured ones (in Carrier and Wei, arXiv:cond-mat/0403409), while its gaps are usually too narrow, and its spin splittings have had only one test against measurement (Sakano et al., arXiv:1205.3005)."}, "notes": ["The bands, and so the gap, were made self-consistent with spin–orbit coupling, with no atom moved.", "The crystal has an inversion, which with time reversal keeps every level twofold, so no band's spins are split.", "Coordinates of k are in the reciprocal axes of the conventional cell.", "The remaining notes are on the crystal's structure and ground state.", "The gap in r²SCAN is typically 20 to 30% too narrow, by our tests."], "structure": {"cell": {"a": 7.556, "b": 10.117, "c": 4.446}, "sites": [["Mg", "4e", 0.25, 0.25, 0], ["Mg", "4h", 0.2145, 0, 0.5], ["P", "4g", 0.3553, 0, 0], ["Se", "4j", 0, 0.2025, 0.5]], "relaxed_in": "r²SCAN", "starting_structure": "a calculated one from the Alexandria database"}, "values": {"r²SCAN_gap_without_the_coupling_eV": 1.65, "r²SCAN_gap_with_the_coupling_eV": 1.65, "valence_top_at": "near k = (0.48, 0.02, 0)", "conduction_bottom_at": "near k = (0.35, 0, 0)", "valence_spin_splitting_meV": 0, "valence_spin_splitting_coefficient_α_eV_Å": 0, "conduction_spin_splitting_meV": 0, "conduction_spin_splitting_coefficient_α_eV_Å": 0}, "ground_state": {"method": "r²SCAN", "program": "dft", "energy_above_hull_meV_per_atom": 108, "magnetic_order": "none"}, "notes_on_the_results": {"notes": ["Without the coupling, neither edge is a threefold level that lies clear of the other bands, so no split-off energy is given."]}, "run_times": {"this_property": ["r²SCAN+SOC single point with band energies (8 atoms, 54 k-points, with a search for the band edges over many further k-points): 14 s on 16 vCPUs (Intel Xeon)."]}}